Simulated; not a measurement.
{"material": "HfO2 with V on 12.5% of the cation sites and compensating vacancies on 3.12% of the cation sites, stress-free", "series": ["Fluorite oxides with 4 V on cation sites and 1 cation vacancy, in a cell of 32 formula units, stress-free: the host changes", "HfO2 with 4 X on cation sites and 1 cation vacancy, in a cell of 32 formula units, stress-free: the element X changes"], "method": "Plane-wave PAW DFT in our DFT code, with static nuclei, in a neutral periodic cell of 32 formula units, Hf27V4O64. Structures were searched with the learned potential PET-MAD, which also proposed the steps, and relaxed on r²SCAN+rVV10's forces at the k-point (¼, ¼, ¼). Values in r²SCAN, PBEsol and LDA are each relaxed again in that functional, on its own lattice, and HSE06's are single points on the r²SCAN+rVV10 structures. Energies, gaps and charges are taken on four k-points that include Γ, after a search for lower electronic states, which also tries spin in the main method, and in the others if the gap is narrow. A gap is between the last filled and the first empty level there, a defect's included. The smooth cutoff is centred at 570 eV, or 510 eV in HSE06. The cell's edges are free and its angles held. The polar phase's long axis is a, its polar and spacer layers alternate along b, and its polar axis is c. Space groups are those of the pure oxides. The starting state was tested for a plateau by relaxing its atoms further, towards 0.001 eV/Å, and then its cell if they moved, and any fall of over 0.5 meV per formula unit was kept. The reversed states and any minimum on a route weren't tested so. The cations are in one fixed quasi-random arrangement. Coordinations are Hoppe's effective ones, with their weighted bond lengths. The dopants' and vacancies' sites aren't searched again in the reversed state, so it can differ in energy. Uniform reversal is a climbing elastic band on which the rows of anions along c are held in step, as is the ions' net shift along a and b. The atoms are otherwise free. A barrier is its top over the starting state. That top wasn't tested for a second unstable direction, so a lower way may lie beside it. The polarisation is half the charge that a reversal moves along c, by Berry phases. Those phases, and the images' and the reversed state's energies, are at (¼, ¼, ¼). The steepest slope is the field along c at which the band's own path would run downhill throughout. Nothing is relaxed in a field, so it only estimates the intrinsic coercive field. Real films switch by nuclei and moving walls, at lower fields. The free path holds no atoms, and its barrier depends on the cell's size. It was searched with PET-MAD, on which its way between the saddles rests. The other methods have only the saddle that is highest in the main one.", "known_errors": ["The checks against measurements give mean differences, for r²SCAN+rVV10 unless another method is named. Our marks were set beforehand. A value's is in brackets, and changes between compositions or stresses have to be within 50% of their size, with 80% going the right way.", "The polarisation by the tetragonal route, against spontaneous ones inferred from Y-doped HfO2 films: 12% off on 3 values (mark 20%). This met our marks.", "That polarisation, against √3 times the remanent one of (111) HfO2 films with Ce, Y or Zr: 2.1 times as large on 5 values (mark 20%); the changes are 46% off; 2 of 2 go the right way. This missed our marks. A remanent value counts only the part of a film that is polar and switches.", "The steepest slope of a uniform reversal's energy against its polarisation, on the route where it's least, against the coercive fields along c of (111) HfO2 films with Ce, Y or Zr: 7.7 times as large on 5 values (mark 50%). This missed our marks. Films switch by nuclei and moving walls.", "Barriers have no measured values. Other dopants weren't checked, nor the effects of vacancies or strain.", "VASP's r²SCAN+rVV10 differs by 4% on 22 barriers (of 74 meV per formula unit on average).", "In undoped crystals, on 24 barriers (of 106 meV per formula unit on average), the differences from the RPA are 5% for r²SCAN+rVV10, 7% for r²SCAN, 5% for PBEsol, 9% for LDA and 12% for HSE06.", "The free path is searched twice, the second time harder, and the lower sound one is kept. ", "Our DFT code warns that the Berry phases' mesh is coarse, but 2×2×4 k-points changed 15 polarisations by 0.3% at most.", "Another quasi-random arrangement of the dopants changed 48 uniform barriers by 11% on average, and 37 meV per formula unit at most."], "doubts": ["Some of these results are doubtful; see the notes after them."], "starting_state": {"r²SCAN+rVV10": {"a_b_c_A": [5.276, 4.972, 5.045], "volume_per_cation_site_A3": 33.09, "by_element": {"V": {"coordination": 4.2, "bond_A": 1.794, "bader_charge_e": 2.34}, "Hf": {"coordination": 6.4, "bond_A": 2.114, "bader_charge_e": 2.73}, "O": {"coordination": 2.9, "bond_A": 2.05, "bader_charge_e": -1.3}}, "mean_anion_shifts_from_fluorite_A": {"tetragonal_along_a": 0.392, "polar_along_c": 0.211, "antipolar_along_c": 0.293}}, "gap_eV": {"r²SCAN+rVV10": 2.27, "HSE06": 3.44}}, "uniform_reversal": {"by the tetragonal structure": {"motion": "The threefold oxygens go back through their fluorite sites, and the same layers end polar.", "barrier_meV_per_formula_unit": {"r²SCAN+rVV10": 92.6, "PBEsol": 91.1, "LDA": 98.7, "HSE06": 85.9}, "polarisation_uC_per_cm2": {"r²SCAN+rVV10": 40.0, "PBEsol": 40.9, "LDA": 48.5}, "reversed_state's_energy_meV_per_formula_unit": {"r²SCAN+rVV10": 49.1, "PBEsol": 47.4, "LDA": 45.3}, "no_field": "In r²SCAN+rVV10, PBEsol and LDA the band takes another way, or is too irregular for one.", "r²SCAN+rVV10": {"tetragonal_minimum": "a distorted one, in which only 26% of the Hf and Zr that could have eight bonds keep them", "anions'_mean_travel_against_the_cations_A": 0.441, "effective_charge_of_an_anion_over_that_travel_e": -1.87, "images": {"charge_switched_uC_per_cm2": [0.0, 5.5, 12.3, 19.7, 26.4, 37.9, 46.4, 46.5, 43.3, 39.3, 42.9, 51.8, 58.1, 64.6, 72.2, 79.9], "energy_meV_per_formula_unit": [0.0, 7.2, 22.6, 34.5, 38.1, 29.1, 21.1, 28.9, 49.2, 67.8, 89.4, 92.8, 88.3, 71.3, 54.9, 49.1], "largest_force_left_eV_per_A": 0.06}}, "top": {"r²SCAN+rVV10": {"a_b_c_A": [5.305, 5.033, 5.009], "volume_per_cation_site_A3": 33.44, "by_element": {"V": {"coordination": 4.0, "bond_A": 1.771, "bader_charge_e": 2.34}, "Hf": {"coordination": 5.9, "bond_A": 2.097, "bader_charge_e": 2.73}, "O": {"coordination": 2.7, "bond_A": 2.027, "bader_charge_e": -1.3}}, "mean_anion_shifts_from_fluorite_A": {"tetragonal_along_a": 0.394, "polar_along_c": -0.068, "antipolar_along_c": -0.121}}, "gap_eV": {"r²SCAN+rVV10": 2.14, "HSE06": 3.26}}}, "with the layers changing roles": {"motion": "The spacer layers turn polar as the polar ones turn into spacers. Halfway is the Pbcn structure, or the tetragonal one where the antipolar shift vanishes.", "barrier_meV_per_formula_unit": {"r²SCAN+rVV10": 59.5, "r²SCAN": 45.9, "PBEsol": 59.4, "HSE06": 45.6}, "HSE06_along_the_band": {"about": "The r²SCAN+rVV10 top is image 8, where the start is 0. HSE06 was run on each inner image whose r²SCAN+rVV10 energy over the start is positive and exceeds 80% of HSE06's at that top, and its highest counts as its top. Its own path wasn't relaxed.", "energy_by_image_meV_per_formula_unit": {"3": 9.9, "4": 6.9, "5": 7.5, "6": 11.6, "7": 24.1, "8": 40.6, "9": 45.6, "10": 40.5, "the band's end": 29.4}}, "polarisation_uC_per_cm2": {"r²SCAN+rVV10": 44.7, "r²SCAN": 41.8, "PBEsol": 45.1, "LDA": 48.0}, "steepest_slope_as_a_field_there_and_back_MV_per_cm": {"r²SCAN+rVV10": [12.9, 10.1], "r²SCAN": [8.9, 7.4], "PBEsol": [13.2, 9.4]}, "reversed_state's_energy_meV_per_formula_unit": {"r²SCAN+rVV10": 22.3, "r²SCAN": 26.1, "PBEsol": 21.7, "LDA": 18.2}, "no_field": "In LDA the band takes another way, or is too irregular for one.", "antipolar_shift_near_halfway_A": {"r²SCAN+rVV10": 0.33, "r²SCAN": 0.36, "PBEsol": 0.34, "LDA": 0.14}, "r²SCAN+rVV10": {"anions'_mean_travel_against_the_cations_A": 0.484, "effective_charge_of_an_anion_over_that_travel_e": -1.91, "images": {"charge_switched_uC_per_cm2": [0.0, 6.5, 13.4, 18.9, 22.9, 27.2, 33.0, 40.9, 53.2, 63.7, 76.0, 83.1, 89.3], "energy_meV_per_formula_unit": [0.0, 11.4, 28.2, 34.9, 37.2, 40.0, 44.9, 53.7, 59.7, 54.8, 41.7, 31.7, 22.3], "largest_force_left_eV_per_A": 0.07}}, "top": {"r²SCAN+rVV10": {"a_b_c_A": [5.434, 4.953, 5.062], "volume_per_cation_site_A3": 34.07, "by_element": {"V": {"coordination": 4.6, "bond_A": 1.814, "bader_charge_e": 2.37}, "Hf": {"coordination": 5.8, "bond_A": 2.085, "bader_charge_e": 2.73}, "O": {"coordination": 2.7, "bond_A": 2.029, "bader_charge_e": -1.3}}, "mean_anion_shifts_from_fluorite_A": {"tetragonal_along_a": 0.459, "polar_along_c": -0.078, "antipolar_along_c": 0.303}}, "gap_eV": {"r²SCAN+rVV10": 1.76, "HSE06": 2.9}}}, "across the cation planes": {"motion": "The threefold oxygens go on through a plane of cations, by the Pbcm structure. That moves charge the opposite way to the other two routes.", "barrier_meV_per_formula_unit": {"r²SCAN+rVV10": 152.3, "r²SCAN": 171.9, "PBEsol": 148.9, "LDA": 133.2, "HSE06": 193.1}, "polarisation_uC_per_cm2": {"r²SCAN+rVV10": 80.6, "r²SCAN": 82.6, "PBEsol": 80.4, "LDA": 79.8}, "steepest_slope_as_a_field_there_and_back_MV_per_cm": {"r²SCAN+rVV10": [18.6, 27.0], "r²SCAN": [20.8, 25.8], "PBEsol": [18.8, 25.9], "LDA": [17.4, 25.2]}, "reversed_state's_energy_meV_per_formula_unit": {"r²SCAN+rVV10": 4.7, "r²SCAN": 5.6, "PBEsol": 5.5, "LDA": 6.2}, "r²SCAN+rVV10": {"anions'_mean_travel_against_the_cations_A": 0.81, "effective_charge_of_an_anion_over_that_travel_e": -2.06, "images": {"charge_switched_uC_per_cm2": [0.0, 4.2, 15.9, 29.4, 45.0, 64.2, 84.6, 103.5, 121.2, 134.1, 141.2, 150.9, 157.9, 161.3], "energy_meV_per_formula_unit": [0.0, 9.3, 46.9, 75.4, 108.6, 139.9, 152.4, 144.5, 113.4, 89.2, 71.9, 20.9, 9.3, 4.7], "largest_force_left_eV_per_A": 0.07}}, "top": {"r²SCAN+rVV10": {"a_b_c_A": [5.222, 4.872, 5.013], "volume_per_cation_site_A3": 31.88, "by_element": {"V": {"coordination": 4.6, "bond_A": 1.84, "bader_charge_e": 2.33}, "Hf": {"coordination": 6.4, "bond_A": 2.117, "bader_charge_e": 2.71}, "O": {"coordination": 2.9, "bond_A": 2.057, "bader_charge_e": -1.29}}, "mean_anion_shifts_from_fluorite_A": {"tetragonal_along_a": 0.367, "polar_along_c": 0.636, "antipolar_along_c": 0.637}}, "gap_eV": {"r²SCAN+rVV10": 1.78, "HSE06": 2.86}}}}, "easiest_uniform_route": {"r²SCAN+rVV10": "with the layers changing roles", "PBEsol": "with the layers changing roles", "HSE06": "with the layers changing roles"}, "lowest_free_path_found": {"search": "PET-MAD relaxed 14 paths, towards 3 reversed states. The one that was kept, by its r²SCAN+rVV10 top, began as the route with the layers changing roles, taken as a moving front. It has 4 high summits in PET-MAD, of which r²SCAN+rVV10 refined 2.", "barrier_meV_per_formula_unit": {"r²SCAN+rVV10": 36.9, "r²SCAN": 27.8, "PBEsol": 38.0}, "r²SCAN+rVV10": {"barrier_eV_per_cell": 1.18, "barrier_over_the_lowest_uniform_one": 0.62, "rows_of_oxygen_at_the_top": {"under a fifth of the way": 0, "on their way": 14, "over four fifths of the way": 2}}, "top": {"r²SCAN+rVV10": {"a_b_c_A": [5.429, 4.94, 5.064], "volume_per_cation_site_A3": 33.96, "by_element": {"V": {"coordination": 4.6, "bond_A": 1.813, "bader_charge_e": 2.37}, "Hf": {"coordination": 5.9, "bond_A": 2.089, "bader_charge_e": 2.73}, "O": {"coordination": 2.7, "bond_A": 2.03, "bader_charge_e": -1.3}}, "mean_anion_shifts_from_fluorite_A": {"tetragonal_along_a": 0.463, "polar_along_c": -0.101, "antipolar_along_c": 0.291}}, "gap_eV": {"r²SCAN+rVV10": 1.95, "HSE06": 3.11}}}, "changes": {"from": "HfO2, stress-free", "the barrier to uniform reversal by the tetragonal structure, in meV per formula unit": {"r²SCAN+rVV10": 7.0, "PBEsol": 11.3, "LDA": 19.8, "HSE06": 5.7, "methods_agree_on_the_sign": "yes among these, but there is no value in r²SCAN"}, "the barrier to uniform reversal with the layers changing roles, in meV per formula unit": {"r²SCAN": -19.6, "HSE06": -6.4, "methods_agree_on_the_sign": "yes among these, but there is no value in LDA"}, "the barrier to uniform reversal across the cation planes, in meV per formula unit": {"r²SCAN+rVV10": -15.4, "r²SCAN": -10.1, "PBEsol": -21.6, "LDA": -33.0, "HSE06": -7.0, "methods_agree_on_the_sign": "yes"}, "the barrier on the lowest free path found, in meV per formula unit": {"methods_agree_on_the_sign": "yes among these, but there is no value in LDA", "note": "The two paths lead to different reversed states, by different routes, which the methods can rank differently."}, "the polarisation that reverses by the tetragonal structure, in μC/cm²": {"r²SCAN+rVV10": -13.9, "PBEsol": -13.5, "LDA": -8.4, "methods_agree_on_the_sign": "yes among these, but there is no value in r²SCAN"}, "the polarisation that reverses across the cation planes, in μC/cm²": {"r²SCAN+rVV10": 12.4, "r²SCAN": 13.3, "PBEsol": 12.7, "LDA": 12.4, "methods_agree_on_the_sign": "yes"}}, "r²SCAN+rVV10_structure_at_the_top_with_the_layers_changing_roles": {"cell_A": [[10.868, 0.0, 0.0], [0.0, 9.907, 0.0], [0.0, 0.0, 10.125]], "fractional_positions": {"V": "0.0377 0.0075 0.0028; 0.2205 0.5016 0.2731; 0.5290 0.5067 0.5149; 0.4708 0.7737 0.7858", "Hf": "0.0303 0.9885 0.5374; 0.9659 0.2370 0.2596; 0.9871 0.2564 0.7671; 0.0157 0.4876 0.0297; 0.0166 0.5008 0.5134; 0.9731 0.7589 0.2646; 0.9937 0.7642 0.7926; 0.2180 0.0016 0.2677; 0.2837 0.2535 0.0207; 0.2649 0.2489 0.5219; 0.2264 0.4901 0.7713; 0.2639 0.7412 0.0111; 0.2614 0.7621 0.5396; 0.5186 0.0325 0.0071; 0.5156 0.9742 0.5345; 0.4880 0.2612 0.2915; 0.4743 0.2529 0.7585; 0.5274 0.5092 0.0083; 0.4694 0.7528 0.2594; 0.7086 0.9947 0.2712; 0.7456 0.9997 0.7725; 0.7594 0.2565 0.9978; 0.7710 0.2449 0.5182; 0.7267 0.4952 0.2652; 0.7425 0.5121 0.7504; 0.7657 0.7637 0.0191; 0.7841 0.7573 0.5219", "O": "0.1775 0.0992 0.0851; 0.0709 0.1085 0.3540; 0.1646 0.1108 0.5964; 0.0653 0.0929 0.8616; 0.0847 0.3664 0.1697; 0.1745 0.3959 0.4082; 0.0932 0.3738 0.6521; 0.1502 0.3525 0.9070; 0.1709 0.6012 0.1198; 0.0701 0.6084 0.3537; 0.1794 0.5961 0.6059; 0.0863 0.6036 0.8737; 0.0659 0.9040 0.1773; 0.1605 0.8757 0.4187; 0.1104 0.8462 0.6621; 0.1282 0.8567 0.9429; 0.4260 0.1595 0.1266; 0.3200 0.1570 0.3508; 0.4251 0.1396 0.6016; 0.3705 0.1344 0.8872; 0.3223 0.3930 0.1883; 0.4286 0.3839 0.4438; 0.3307 0.3580 0.6770; 0.3997 0.3956 0.9129; 0.4188 0.6436 0.0957; 0.3074 0.6254 0.3436; 0.4319 0.6151 0.5833; 0.3284 0.6594 0.8301; 0.3166 0.8591 0.1679; 0.4021 0.8613 0.4165; 0.3745 0.8619 0.6667; 0.4279 0.8624 0.9233; 0.6699 0.1223 0.1165; 0.5645 0.0981 0.3721; 0.6709 0.0972 0.6131; 0.6061 0.1502 0.8705; 0.5792 0.3844 0.1556; 0.6583 0.3590 0.3966; 0.5880 0.3884 0.6527; 0.6656 0.4074 0.9045; 0.6639 0.6241 0.1161; 0.5635 0.5957 0.3595; 0.6766 0.6031 0.5871; 0.5690 0.6413 0.8433; 0.5645 0.8931 0.1605; 0.6516 0.8614 0.4173; 0.5973 0.8558 0.6829; 0.6645 0.9040 0.9231; 0.9310 0.1220 0.0893; 0.8176 0.1345 0.3556; 0.9210 0.1408 0.6103; 0.8343 0.1538 0.8500; 0.8346 0.3711 0.1507; 0.9111 0.3666 0.4081; 0.8441 0.3747 0.6562; 0.9066 0.3852 0.9031; 0.9175 0.6415 0.1061; 0.8259 0.6334 0.3673; 0.9230 0.6354 0.6285; 0.8249 0.6602 0.8577; 0.8185 0.8635 0.1786; 0.9113 0.8731 0.4171; 0.8639 0.8841 0.6651; 0.9067 0.8990 0.9233"}}, "notes_on_the_results": {"doubts": ["In r²SCAN, the reversed state of the route by the tetragonal structure relaxed to a structure nearer to the Pbcn phase. It ended 0.21 Å rms from the pure Pbcn phase, with 0 atoms over 0.7 Å from its sites, and 17% of the way to the polar phase.", "In LDA the band with the layers changing roles settled on another way than in r²SCAN+rVV10, so its top (69.0 meV per formula unit) isn't counted as this route's barrier.", "In LDA no saddle was found near the free path's top, so it has no value there.", "The structure found as the free path's top lies no higher than an end of its path in HSE06 (19.8 meV per formula unit), so it's no top there, and isn't given as a barrier."]}, "run_times": ["tighter r²SCAN+rVV10 relaxations of the phases in our DFT code, 15 runs (95 atoms): 62 to 776 s each on 8 vCPUs (AMD EPYC, Intel Xeon).", "one route's r²SCAN+rVV10 relaxations and elastic bands in our DFT code, with starts and steps from PET-MAD, 4 runs (95 atoms): 1,008 to 2,754 s each on 8 vCPUs (AMD EPYC).", "a search for paths with PET-MAD, and its r²SCAN+rVV10 saddles in our DFT code, 2 runs (95 atoms): 2,300 to 3,412 s each on 16 vCPUs (AMD EPYC).", "r²SCAN+rVV10 single points in our DFT code, with a search for lower electronic states and Bader charges (95 atoms): 1,839 s on 16 vCPUs (AMD EPYC).", "the phases, bands and saddle relaxed again in r²SCAN, in our DFT code, with steps from PET-MAD (95 atoms): 1,771 s on 8 vCPUs (AMD EPYC).", "tighter r²SCAN relaxations of the phases in our DFT code (95 atoms): 534 s on 8 vCPUs (Intel Xeon).", "r²SCAN single points in our DFT code, with a search for lower electronic states (95 atoms): 427 s on 16 vCPUs (AMD EPYC).", "the phases, bands and saddle relaxed again in PBEsol, in our DFT code, with steps from PET-MAD (95 atoms): 1,346 s on 8 vCPUs (AMD EPYC).", "tighter PBEsol relaxations of the phases in our DFT code (95 atoms): 558 s on 8 vCPUs (Intel Xeon).", "PBEsol single points in our DFT code, with a search for lower electronic states (95 atoms): 94 s on 16 vCPUs (AMD EPYC).", "the phases, bands and saddle relaxed again in LDA, in our DFT code, with steps from PET-MAD (95 atoms): 2,750 s on 8 vCPUs (AMD EPYC).", "tighter LDA relaxations of the phases in our DFT code (95 atoms): 243 s on 8 vCPUs (AMD EPYC).", "LDA single points in our DFT code, with a search for lower electronic states (95 atoms): 86 s on 16 vCPUs (AMD EPYC).", "HSE06 single points in our DFT code, with a search for lower electronic states (95 atoms): 74 s on one H200.", "r²SCAN+rVV10 single points in our DFT code, with a search for lower electronic states and Berry phases (95 atoms): 2,050 s on 16 vCPUs (AMD EPYC).", "r²SCAN single points in our DFT code, with a search for lower electronic states and Berry phases (95 atoms): 866 s on 16 vCPUs (AMD EPYC).", "PBEsol single points in our DFT code, with a search for lower electronic states and Berry phases (95 atoms): 414 s on 16 vCPUs (Intel Xeon).", "LDA single points in our DFT code, with a search for lower electronic states and Berry phases (95 atoms): 343 s on 16 vCPUs (AMD EPYC).", "r²SCAN+rVV10 single points in our DFT code, with a search for lower electronic states, 2 runs (95 atoms): 218 to 249 s each on 16 vCPUs (AMD EPYC).", "HSE06 single points in our DFT code, with a search for lower electronic states, 2 runs (95 atoms): 15 to 74 s each on one H100."]}